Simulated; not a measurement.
{"formula": "SrLaAl4", "space_group": "F-43m", "property": "relaxed structure and formation energy", "method": {"name": "r²SCAN", "program": "dft", "known_error": "On alloys and other crystals with few anions or none in our tests, it missed measured formation enthalpies by 0.05 eV per atom and volumes by 1.5% on average. Its competing phases and elements may have used any of our builds. Put on one zero, their energies agreed within 0.13 meV per atom in nine of ten, but about one magnetic run in fifty ended in another state."}, "notes": ["A learned potential took the relaxation's first steps, and DFT finished it. No distortion of lower symmetry was looked for, except any that an order of spins or orbitals brings, so the crystal may be unstable against one.", "The hull is built from a list of measured and predicted phases of these elements, in the same method. Most of those were relaxed by a learned potential and then loosely by DFT, which in a few left the potential's cell as it was.", "The states at the Fermi level are averaged over about 0.1 eV.", "The formation energy is relative to fcc Sr (ferromagnetic in r²SCAN, unlike the real metal; the moments lower that metal by about 8 meV per Sr atom), double hcp La and fcc Al.", "Our list of phases has no other structure of this formula, so none was compared."], "structure": {"cell": {"a": 8.184}, "sites": [["Sr", "4a", 0, 0, 0], ["La", "4c", 0.25, 0.25, 0.25], ["Al", "16e", 0.6245, 0.6245, 0.6245]], "relaxed_in": "r²SCAN", "before_relaxation": {"source": "a calculated one, made by putting other elements into a structure from the Materials Project or the Crystallography Open Database and relaxing it with the learned potential PET-OMat", "space_group": "F-43m", "cell": {"a": 8.218}, "sites": [["Sr", "4a", 0, 0, 0], ["La", "4c", 0.25, 0.25, 0.25], ["Al", "16e", 0.6245, 0.6245, 0.6245]]}}, "values": {"formation_energy_eV_per_atom": -0.402, "energy_above_hull_meV_per_atom": 19, "cohesive_energy_eV_per_atom": 3.75, "band_gap_eV": 0.0, "states_at_fermi_level_per_eV_per_atom": 0.52, "unenhanced_sommerfeld_coefficient_mJ_per_K2_per_mol_of_atoms": 1.23, "density_g_per_cm3": 4.05, "volume_Å3_per_atom": 22.84, "magnetic_order": "none", "dimensions_of_bonding": 3, "is_polar": false, "nearest_neighbours_Å": {"Al–Al": 2.88, "La–Al": 3.39, "Sr–Al": 3.39}, "neighbours": {"Sr": "12 Al at 3.39 Å and 4 La at 3.54 Å", "La": "12 Al at 3.39 Å and 4 Sr at 3.54 Å", "Al": "6 Al (3 at 2.88 and 3 at 2.91 Å), 3 La at 3.39 Å and 3 Sr at 3.39 Å [icosahedron]"}, "lowest_mixture_of_other_formulas": [{"formula": "LaAl2", "space_group": "Fd-3m", "share_of_atoms": 0.5, "formation_energy_eV_per_atom": -0.541, "structure_is_from": "the Materials Project"}, {"formula": "SrAl2", "space_group": "Imma", "share_of_atoms": 0.5, "formation_energy_eV_per_atom": -0.3, "structure_is_from": "the Materials Project"}], "energy_above_that_mixture_meV_per_atom": 19}, "notes_on_the_results": {"notes": ["The relaxed crystal is itself among the listed phases, one from Alexandria.", "No lower state came from starting with parallel or opposed spins."]}, "run_times": {"relaxation_and_ground_state": ["The learned potential PET-MAD, first guess at the structure, which DFT may not use (6 atoms): 9 s on 4 vCPUs (Intel Xeon).", "r²SCAN single point, 7 runs: from 5 s (6 atoms, 6×6×6 k-mesh, light settings) to 12 s (12 atoms, 108 k-points, spin-polarised, light settings) on 4 vCPUs (AMD EPYC), summing to 61 s.", "r²SCAN relaxation (6 atoms, 7×7×7 k-mesh, 4 steps): 10 s on 4 vCPUs (AMD EPYC).", "r²SCAN single point with band energies (6 atoms, 7×7×7 k-mesh, bands at 72 k-points): 11 s on 4 vCPUs (AMD EPYC).", "Together these used 6.1 vCPU-minutes."]}}